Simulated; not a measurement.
{"material": "amorphous SiO₂/largely crystalline HfO₂ with an oxide layer of 75% Ta and 25% Be", "family": "dipole layers between amorphous silica and largely crystalline hafnia", "design": {"dopant": "Ta", "codopant": "Be", "share": 25}, "added_cations_1e14_per_cm2": {"Be": 1.81, "Ta": 5.44}, "method": "Learned potentials made this structure. NEP89 quenched the two films, and PET-MAD relaxed them, and then, with every mass set to 25 u, melted the middle of the stack at 5000 K, held it at 3200 K for 4.5 ps, cooled it to 1400 K in 9 ps and then to 100 K, and relaxed it. r²SCAN at 500 eV (PAW, Γ point, dipole correction) then relaxed it for up to 12 steps, towards 0.12 eV/Å. Atoms tagged 0 stayed where the potentials put them, and those tagged 2 moved as one body. The undoped stacks' and crystalline oxides' values were calculated beforehand in the DFT code, with the same PAW files. A threshold shift is the vacuum step of a blank, which is the same stack with a layer of HfO₂, less this stack's.", "check_against_measurements": "This method missed its check: for six elements, differences between mean shifts were 0.32 V off, where 0.25 was allowed and predicting no change gives 0.44. That supports a large change's direction, and not its size. The other quantities are unchecked. No measured shift was compared for Be.", "limits": "There is no silicon channel, gate metal or fixed charge, and the layer was put at the interface by hand. The potentials have no explicit long-range electrostatics. PET-MAD's energies favour large dipoles more than r²SCAN's do, so it probably exaggerates differences between layers. The slab's free faces can set its gap. The melt's height is fixed by an assumed volume for each oxide, which the added thickness mostly repeats.", "note": "This is one small glass. Its step scatters from glass to glass by 0.6 to 1.2 V, depending on the layer, so only the mean of many is a prediction. A state's shares are as the DFT code divides it among the atoms, and another division would give other shares.", "zero_of_the_shifts": "The blank only adds HfO₂ to HfO₂, which should shift nothing, yet its vacuum step lies 0.26 ± 0.05 V from that of the stack with no layer, for an unknown cause. So the zero of these shifts is unsure by about that much, and those from the blank were mostly more negative than the measured ones. This layer's mean shift is negative from the blank and positive from the stack with no layer, so the calculation doesn't show which way it moves a threshold.", "threshold_shift_of_all_cells_V": {"mean": -0.051, "standard_error": 0.069, "cells": 128, "mean_from_the_stack_with_no_layer": 0.214}, "r2SCAN": {"vacuum_step_hafnia_less_silica_eV": -1.924, "slab_gap_eV": 3.542, "highest_filled_state_shares": {"Si": 0.03, "O": 0.95, "Hf": 0.01, "Ta": 0.0, "Be": 0.0}, "lowest_empty_state_shares": {"Si": 0.0, "O": 0.37, "Hf": 0.29, "Ta": 0.34, "Be": 0.0}, "threshold_shift_V": 0.52, "largest_force_left_eV_per_angstrom": 0.097, "dopants": {"Be": {"effective_coordination_number": 3.67, "oxygen_bond_angstrom": 1.608, "share_of_its_oxygens_on_Si": 0.38, "share_of_its_oxygens_on_Hf": 0.62}, "Ta": {"effective_coordination_number": 4.62, "oxygen_bond_angstrom": 1.915, "share_of_its_oxygens_on_Si": 0.12, "share_of_its_oxygens_on_Hf": 0.77}}, "Si_O_Si_bridges": 44, "oxygens_on_one_Si": 8, "O_O_bonds": 0}, "structure_from_the_learned_potentials": {"cell_angstrom": [10.5, 10.5, 29.0], "elements": "Si O Si O O Si Si O Si O O O O Si O Si O O O O Si O Si O O Si Si Si O O O O Si O O Si O O O Si O O O Si O Si O O O O O O O Si Si O O O O O O O Si Si Si O Si O O Si O O O Hf O O O Hf Hf O Hf O O O O O O O O O O Hf O O O Hf O O O Hf O O O O O Hf O O O Hf O Hf O Hf Hf O Hf O O O O O Hf Hf O Hf Hf O O O Hf O Hf Hf O O Hf O O O Hf O Hf Hf Ta Ta O O Ta O Ta O O O O Ta O Be O O O O O Be O O O O Ta", "tags": "0000110001101111111110100001111010101101010011010100110011100000000011001221112122121221222111111121221122212212212212111222111122122112212221111111111111111111111111111", "positions_angstrom": [[4.75, 7.036, 8.551], [2.42, 5.132, 5.805], [0.911, 1.338, 6.07], [9.968, 1.146, 5.301], [0.103, 10.348, 12.352], [7.358, 5.666, 9.231], [4.015, 5.354, 6.183], [6.361, 6.863, 8.761], [9.177, 10.267, 5.734], [10.212, 7.896, 9.79], [5.558, 0.89, 11.774], [8.077, 5.046, 7.904], [9.805, 4.339, 12.911], [4.193, 0.745, 10.898], [6.328, 4.706, 10.069], [8.379, 7.99, 13.492], [3.031, 4.354, 10.098], [0.019, 6.613, 12.213], [4.518, 0.823, 9.307], [2.071, 8.846, 9.314], [1.678, 4.731, 9.293], [4.184, 5.686, 7.792], [3.049, 8.475, 10.542], [8.884, 2.545, 8.016], [4.571, 6.675, 5.395], [6.017, 2.934, 6.158], [1.333, 4.062, 6.399], [6.989, 1.489, 11.302], [1.295, 2.711, 17.518], [1.891, 3.959, 12.394], [3.631, 9.792, 11.227], [9.097, 10.41, 7.374], [0.318, 3.79, 11.835], [2.568, 8.235, 5.414], [3.121, 1.897, 11.252], [8.727, 3.839, 7.043], [9.755, 8.589, 14.038], [7.021, 1.312, 9.675], [7.56, 3.459, 5.953], [9.476, 7.121, 11.011], [10.188, 4.301, 6.406], [7.08, 3.016, 11.827], [1.618, 2.688, 5.564], [0.97, 7.788, 8.767], [1.567, 6.289, 8.873], [9.844, 0.817, 11.358], [4.386, 8.223, 7.491], [10.49, 2.26, 11.574], [6.209, 0.022, 7.41], [9.819, 0.589, 9.755], [0.701, 8.116, 7.232], [10.209, 9.089, 5.214], [0.43, 4.41, 10.29], [3.151, 3.503, 11.466], [6.171, 10.5, 5.78], [0.667, 1.459, 7.67], [8.546, 6.013, 10.27], [4.608, 3.858, 12.047], [4.162, 7.428, 9.996], [5.818, 1.536, 5.319], [7.659, 10.104, 5.204], [1.819, 3.884, 7.92], [4.148, 8.184, 5.868], [5.887, 1.155, 8.52], [1.2, 8.951, 5.928], [4.926, 4.071, 5.766], [9.696, 1.158, 8.26], [5.078, 9.391, 5.279], [8.282, 0.754, 11.896], [6.125, 4.292, 11.612], [1.77, 10.483, 5.94], [5.759, 2.565, 7.729], [1.732, 4.333, 20.167], [4.281, 2.487, 23.372], [0.281, 9.491, 21.783], [6.412, 0.936, 20.033], [6.219, 1.463, 15.03], [6.216, 9.597, 19.325], [6.947, 7.737, 22.269], [7.016, 8.713, 13.951], [4.284, 5.986, 23.37], [3.138, 0.738, 23.793], [8.391, 9.36, 19.291], [5.58, 7.736, 23.741], [5.893, 6.791, 15.491], [0.283, 5.989, 21.783], [5.532, 9.49, 21.785], [9.391, 6.506, 19.515], [0.328, 4.237, 23.738], [8.057, 2.487, 21.98], [8.06, 5.988, 21.978], [5.175, 2.658, 19.592], [4.374, 4.586, 19.723], [1.992, 8.229, 14.663], [0.321, 9.545, 16.117], [2.432, 5.996, 19.249], [6.788, 9.591, 17.322], [0.227, 9.011, 18.49], [8.388, 4.238, 23.791], [9.87, 8.326, 20.052], [5.529, 2.489, 21.784], [3.14, 7.738, 23.792], [4.278, 9.674, 19.115], [6.937, 4.322, 20.11], [0.278, 2.486, 21.78], [9.533, 2.486, 23.368], [3.137, 4.238, 23.796], [4.407, 9.749, 15.415], [5.579, 4.236, 23.741], [9.536, 9.486, 23.371], [2.39, 8.386, 17.171], [9.532, 5.986, 23.368], [0.331, 0.738, 23.74], [6.432, 9.994, 15.341], [1.696, 4.238, 22.267], [2.81, 9.488, 21.981], [10.283, 0.036, 14.356], [5.532, 5.987, 21.784], [4.265, 4.133, 15.01], [6.55, 7.677, 20.158], [3.325, 2.254, 19.001], [8.39, 0.739, 23.796], [4.283, 9.488, 23.37], [6.946, 0.738, 22.27], [8.458, 10.397, 15.472], [9.033, 9.664, 17.285], [7.706, 6.001, 16.063], [4.222, 6.881, 18.842], [2.807, 2.488, 21.982], [2.81, 5.986, 21.981], [0.658, 7.421, 16.331], [5.58, 0.739, 23.742], [1.696, 0.737, 22.266], [2.355, 9.522, 18.948], [6.68, 4.397, 15.299], [8.058, 9.488, 21.987], [1.698, 7.738, 22.267], [3.84, 2.036, 16.357], [8.389, 7.735, 23.795], [0.33, 7.739, 23.739], [6.946, 4.238, 22.267], [1.532, 0.597, 20.126], [8.618, 4.828, 18.995], [1.192, 2.521, 19.595], [9.98, 2.68, 16.9], [2.609, 9.874, 15.797], [9.344, 1.156, 17.695], [8.931, 4.415, 16.952], [5.429, 2.85, 15.96], [3.51, 6.238, 13.624], [5.694, 6.02, 19.573], [2.335, 0.378, 17.434], [6.309, 5.481, 12.708], [9.112, 7.474, 16.713], [10.078, 2.052, 15.209], [1.786, 6.938, 13.354], [0.577, 6.09, 14.667], [9.824, 5.703, 13.56], [1.315, 6.037, 17.678], [1.708, 7.727, 20.106], [1.785, 0.44, 14.54], [2.259, 7.742, 11.73], [5.991, 2.907, 17.782], [2.822, 1.899, 17.484], [8.457, 6.43, 14.15], [6.912, 5.854, 18.064], [8.397, 7.981, 11.861], [9.848, 3.293, 19.148], [5.209, 5.557, 14.276]]}, "structure_after_r2SCAN": {"cell_angstrom": [10.5, 10.5, 29.0], "elements": "Si O Si O O Si Si O Si O O O O Si O Si O O O O Si O Si O O Si Si Si O O O O Si O O Si O O O Si O O O Si O Si O O O O O O O Si Si O O O O O O O Si Si Si O Si O O Si O O O Hf O O O Hf Hf O Hf O O O O O O O O O O Hf O O O Hf O O O Hf O O O O O Hf O O O Hf O Hf O Hf Hf O Hf O O O O O Hf Hf O Hf Hf O O O Hf O Hf Hf O O Hf O O O Hf O Hf Hf Ta Ta O O Ta O Ta O O O O Ta O Be O O O O O Be O O O O Ta", "tags": "0000110001101111111110100001111010101101010011010100110011100000000011001221112122121221222111111121221122212212212212111222111122122112212221111111111111111111111111111", "positions_angstrom": [[4.75, 7.036, 8.551], [2.42, 5.132, 5.805], [0.911, 1.338, 6.07], [9.968, 1.146, 5.301], [0.139, 10.329, 12.274], [7.331, 5.643, 9.216], [4.015, 5.354, 6.183], [6.361, 6.863, 8.761], [9.177, 10.267, 5.734], [10.177, 7.85, 9.734], [5.565, 0.885, 11.773], [8.077, 5.046, 7.904], [9.772, 4.285, 12.865], [4.195, 0.74, 10.905], [6.28, 4.672, 10.016], [8.387, 7.968, 13.403], [3.038, 4.352, 10.1], [-0.008, 6.554, 12.146], [4.52, 0.823, 9.316], [2.048, 8.863, 9.324], [1.695, 4.742, 9.282], [4.184, 5.686, 7.792], [3.039, 8.481, 10.537], [8.884, 2.545, 8.016], [4.571, 6.675, 5.395], [6.017, 2.934, 6.158], [1.333, 4.062, 6.399], [6.996, 1.482, 11.292], [1.373, 2.603, 17.4], [1.872, 3.977, 12.375], [3.625, 9.788, 11.239], [9.097, 10.41, 7.374], [0.304, 3.778, 11.787], [2.568, 8.235, 5.414], [3.125, 1.896, 11.266], [8.727, 3.839, 7.043], [9.764, 8.562, 13.95], [7.024, 1.304, 9.67], [7.56, 3.459, 5.953], [9.454, 7.083, 10.956], [10.188, 4.301, 6.406], [7.074, 3.017, 11.793], [1.618, 2.688, 5.564], [0.97, 7.788, 8.767], [1.604, 6.303, 8.877], [9.846, 0.81, 11.324], [4.386, 8.223, 7.491], [10.518, 2.246, 11.49], [6.209, 0.022, 7.41], [9.792, 0.558, 9.736], [0.701, 8.116, 7.232], [10.209, 9.089, 5.214], [0.434, 4.423, 10.26], [3.147, 3.5, 11.467], [6.171, 10.5, 5.78], [0.667, 1.459, 7.67], [8.505, 5.961, 10.276], [4.605, 3.859, 12.061], [4.156, 7.44, 9.99], [5.818, 1.536, 5.319], [7.659, 10.104, 5.204], [1.819, 3.884, 7.92], [4.148, 8.184, 5.868], [5.887, 1.155, 8.52], [1.2, 8.951, 5.928], [4.926, 4.071, 5.766], [9.696, 1.158, 8.26], [5.078, 9.391, 5.279], [8.298, 0.767, 11.9], [6.115, 4.286, 11.569], [1.77, 10.483, 5.94], [5.759, 2.565, 7.729], [1.782, 4.192, 20.045], [4.323, 2.353, 23.246], [0.323, 9.357, 21.657], [6.456, 0.803, 19.906], [6.257, 1.434, 14.892], [6.278, 9.467, 19.192], [6.989, 7.603, 22.143], [7.023, 8.682, 13.865], [4.326, 5.852, 23.244], [3.18, 0.604, 23.667], [8.452, 9.245, 19.178], [5.622, 7.602, 23.615], [5.936, 6.738, 15.426], [0.325, 5.855, 21.657], [5.574, 9.356, 21.659], [9.417, 6.382, 19.39], [0.37, 4.103, 23.612], [8.099, 2.353, 21.854], [8.102, 5.854, 21.852], [5.229, 2.528, 19.468], [4.43, 4.439, 19.628], [2.019, 8.137, 14.565], [0.366, 9.468, 16.012], [2.481, 5.859, 19.137], [6.834, 9.52, 17.207], [0.278, 8.817, 18.329], [8.43, 4.104, 23.665], [9.926, 8.192, 19.914], [5.571, 2.355, 21.658], [3.181, 7.604, 23.666], [4.338, 9.5, 19.004], [6.989, 4.195, 19.99], [0.32, 2.352, 21.654], [9.575, 2.352, 23.242], [3.179, 4.104, 23.67], [4.462, 9.692, 15.262], [5.621, 4.102, 23.615], [9.578, 9.353, 23.245], [2.464, 8.285, 17.041], [9.574, 5.852, 23.242], [0.373, 0.605, 23.614], [6.483, 9.975, 15.24], [1.738, 4.104, 22.141], [2.851, 9.354, 21.855], [10.331, -0.008, 14.266], [5.574, 5.853, 21.658], [4.277, 4.133, 15.036], [6.576, 7.545, 20.033], [3.386, 2.106, 18.891], [8.432, 0.606, 23.67], [4.325, 9.354, 23.244], [6.988, 0.604, 22.144], [8.498, 10.368, 15.376], [9.078, 9.585, 17.168], [7.746, 5.932, 15.945], [4.265, 6.724, 18.691], [2.848, 2.354, 21.856], [2.852, 5.853, 21.855], [0.694, 7.354, 16.256], [5.621, 0.605, 23.616], [1.738, 0.603, 22.14], [2.418, 9.396, 18.809], [6.724, 4.335, 15.153], [8.1, 9.354, 21.861], [1.74, 7.604, 22.141], [3.904, 1.94, 16.257], [8.431, 7.601, 23.669], [0.372, 7.605, 23.613], [6.987, 4.104, 22.141], [1.568, 0.454, 20.0], [8.652, 4.707, 18.854], [1.249, 2.384, 19.465], [10.054, 2.603, 16.79], [2.671, 9.783, 15.665], [9.439, 1.067, 17.588], [8.982, 4.327, 16.823], [5.468, 2.797, 15.858], [3.526, 6.168, 13.54], [5.733, 5.883, 19.45], [2.405, 0.265, 17.324], [6.318, 5.499, 12.627], [9.135, 7.403, 16.595], [10.141, 1.998, 15.095], [1.795, 6.831, 13.279], [0.559, 6.033, 14.596], [9.81, 5.672, 13.461], [1.364, 5.938, 17.579], [1.768, 7.594, 19.984], [1.845, 0.364, 14.431], [2.229, 7.716, 11.691], [6.062, 2.823, 17.67], [2.875, 1.783, 17.367], [8.457, 6.406, 14.035], [6.95, 5.735, 17.94], [8.405, 7.997, 11.778], [9.915, 3.206, 19.008], [5.23, 5.515, 14.214]]}, "run_times": ["melt and quench of 2 cells with the learned potential PET-MAD, 64 runs (169 atoms): 2,091 to 5,476 s each on 4 vCPUs (AMD EPYC, Intel Xeon).", "r²SCAN relaxation, 128 runs (169 atoms): 141 to 1,250 s each on 16 vCPUs (AMD EPYC, Intel Xeon).", "HSE06 single point, 4 runs (169 atoms): 439 to 1,078 s each on 16 vCPUs (AMD EPYC, Intel Xeon)."]}